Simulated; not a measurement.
{"formula": "Ni2MnS6", "space_group": "C2/m", "property": "effective masses", "method": {"name": "r²SCAN+rVV10 without spin–orbit coupling or phonons, as the bare bands' conductivity masses, averaged over each edge's carriers at 300 K", "program": "The DFT code and BoltzTraP2 26.3.1", "known_error": "Our tests don't cover masses that fail their checks, or that are from a gap under 0.1 eV."}, "notes": ["Carrier masses, by BoltzTraP2 on the DFT code's bands in r²SCAN+rVV10 without spin–orbit coupling, whose gap is 0.06 eV. They are averaged over the carriers in all of a band edge's valleys at 300 K, with one relaxation time. The figures in these notes are only a guide, and aren't given as values.", "The magnetic cell is 4 times as large as the crystal's primitive cell. That folds the bands, so the next band can be the same one, brought from another wavevector.", "The remaining notes are on the crystal's structure and ground state.", "r²SCAN+rVV10 can choose the wrong magnetic order, or give one to a crystal that really has none."], "caution": "Some of these results are doubtful; see the notes after them.", "values": {"electron_mass_mₑ": null, "hole_mass_mₑ": null}, "structure": {"cell": {"a": 11.296, "b": 3.313, "c": 9.464, "beta": 116.48}, "sites": [["Ni", "4i", 0.333, 0, 0.6661], ["Mn", "2a", 0, 0, 0], ["S", "4i", 0.015, 0, 0.2531], ["S", "4i", 0.3164, 0, 0.4218], ["S", "4i", 0.3387, 0, 0.9098]], "relaxed_in": "r²SCAN+rVV10", "starting_structure": "a calculated one from the Alexandria database"}, "ground_state": {"method": "r²SCAN+rVV10", "program": "dft", "energy_above_hull_meV_per_atom": 96, "magnetic_order": "antiferromagnetic"}, "notes_on_the_results": {"notes": ["Electrons: 0.57 mₑ along b, 1.14 at 13° from the normal to the ab plane and 2.35 at 13° from a, with a harmonic mean of 0.99. Within the layers the mass runs from 0.57 mₑ along b to 1.24 at 10° from the normal to the ab plane, with a harmonic mean of 0.78. Their density-of-states mass, with all bands and valleys, is 2.47 mₑ. At the edge's own wavevector, the next band of its spin lies 0.28 eV higher. Among the states within 0.1 eV of the edge, that vertical distance falls to about 0.05 eV.", "Holes: 0.48 mₑ at 8° from a, 1.45 along b and 1.61 at 8° from the normal to the ab plane, with a harmonic mean of 0.89. Within the layers the mass runs from 1.45 mₑ along b to 1.61 at 10° from the normal to the ab plane, with a harmonic mean of 1.52. Their density-of-states mass, with all bands and valleys, is 3.05 mₑ. At the edge's own wavevector, the next band of its spin lies 0.33 eV lower. Among the states within 0.1 eV of the edge, that vertical distance falls to about 0.05 eV.", "With a gap under 0.1 eV the masses are unsure, since a slight error in the levels could close it, or change a light mass greatly.", "The remaining notes are on the crystal's structure and ground state.", "In its magnetic order, a distortion shifts atoms by up to 0.01 Å, which is averaged out in the structure that is given.", "Calculated moments can open a gap as narrow as this crystal's in one that is really a metal, as r²SCAN's do in TaSe₂, though a real gap may also be wider."]}, "run_times": {"this_property": ["r²SCAN+rVV10 single point with band energies, 12 runs (36 atoms, 256 k-points, spin-polarised): from 3.9 min (bands at 2 k-points) to 5.6 min (bands at 160 k-points) on 16 vCPUs (AMD EPYC), summing to 56 min.", "BoltzTraP2, band interpolation and Boltzmann transport (36 atoms, 20 bands, 798 irreducible k-points): 43 s on 4 vCPUs (AMD EPYC).", "Together these used 15 vCPU-hours."]}}